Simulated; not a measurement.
{"formula": "CaNiVO(PO4)2", "space_group": "Pnma", "property": "refractive index and optical absorption", "method": {"name": "r²SCAN+U by independent particles, moved to HSE06's gap, without excitons, local fields, phonons or spin–orbit coupling", "program": "dft", "known_error": "We have no test on magnets, and in our tests on 54 other crystals with direct gaps over 1.2 eV, it missed the refractive index measured below the gap by 3% on average."}, "notes": ["In a magnet one shift for all transitions is crude, and those within an ion's own shell, which colour many such crystals, are missing.", "The onsets share the error of HSE06's gap. In our tests on 44 magnetic insulators of 3d metals, HSE06 missed the measured gap, mostly an edge of absorption, by 0.7 eV on average, and was usually too wide.", "The remaining notes are on the crystal's structure and ground state.", "In our tests on oxides, the gap in r²SCAN with a U missed measured ones by 0.5 eV on average, and was about as often too wide as too narrow.", "r²SCAN+U can choose the wrong magnetic order, or give one to a crystal that really has none."], "values": {"refractive_index_at_long_wavelengths": 1.78, "electronic_permittivity": 3.18, "refractive_index_at_589_nm": 1.81, "refractive_index_at_589_nm_by_polarisation": {"along a": 1.82, "along b": 1.77, "along c": 1.86}, "birefringence_at_long_wavelengths": 0.072, "birefringence_at_589_nm": 0.084, "abbe_number": 34, "onset_of_direct_absorption_at_1_per_μm_eV": 3.57, "onset_above_band_gap_eV": 0.08, "onset_of_direct_absorption_at_10_per_μm_eV": 4.76, "direct_absorption_at_589_nm_per_μm": 0, "efficiency_of_an_ideal_solar_cell_0.5_μm_thick_by_direct_absorption_percent": 0.4}, "structure": {"cell": {"a": 14.109, "b": 6.402, "c": 7.348}, "sites": [["Ca", "4c", 0.219, 0.25, 0.1212], ["Ni", "4a", 0, 0, 0], ["V", "4c", 0.1179, 0.25, 0.656], ["P", "4c", 0.3095, 0.25, 0.6173], ["P", "4c", 0.4366, 0.25, 0.1465], ["O", "4c", 0.0132, 0.25, 0.4969], ["O", "4c", 0.0631, 0.25, 0.8581], ["O", "4c", 0.2322, 0.25, 0.4655], ["O", "4c", 0.2461, 0.25, 0.7906], ["O", "4c", 0.4835, 0.25, 0.3342], ["O", "8d", 0.1302, 0.5519, 0.1115], ["O", "8d", 0.1308, 0.5608, 0.6299]], "relaxed_in": "r²SCAN+U (U = 2.4 eV on Ni and 1 eV on V)", "starting_structure": "a measured one from the Crystallography Open Database"}, "ground_state": {"method": "r²SCAN+U", "program": "dft", "energy_above_hull_meV_per_atom": 0, "magnetic_order": "antiferromagnetic"}, "notes_on_the_results": {"notes": ["Every transition is moved up by 1.67 eV, which makes the least direct gap 3.57 eV, as in HSE06. The band gap in HSE06 is 3.50 eV, and without phonons nothing is absorbed between the two.", "The transition across r²SCAN+U's least direct gap is weak: its Kane energy 2|p|²/m is 0.01 eV, as a mean over polarisations (0.01 along a, 0.01 along b and 0.02 along c). Several states lie at each end, and the Kane energy is summed over those at one end. No transition at that point up to 3.0 eV higher has a mean Kane energy of 1 eV.", "The polarisations' onsets lie close together: their spread, from where one reaches 1 per μm to where all do, is 0.02 eV.", "Up to 11 eV, the mean ε₂, smoothed, has peaks of 1.6 at 5.0 eV, 1.3 at 5.8 eV and 2.6 at 7.4 eV."]}, "run_times": {"this_property": ["HSE06 single point with band energies (112 atoms, 4 k-points, bands at 3 k-points, spin-polarised): 6.2 min on 32 vCPUs (AMD EPYC).", "r²SCAN+U single point with independent-particle optics (112 atoms, 32 k-points, 419 empty bands, spin-polarised): 4.4 h on 32 vCPUs (Intel Xeon).", "r²SCAN+U single point with independent-particle optics (112 atoms, 32 k-points, 1 k-point for the optics, 270 empty bands, spin-polarised): 17 min on 16 vCPUs (AMD EPYC).", "Together these used 148 vCPU-hours."]}}